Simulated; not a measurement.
{"formula": "FeZn", "space_group": "Pmma", "property": "band gap", "method": {"name": "HSE06, without phonons or spin–orbit coupling", "program": "dft", "known_error": "In our tests HSE06 closed several narrow gaps, of up to 0.3 eV, and an optical one of 0.75 eV. A zero can also be false where the real crystal has a lower symmetry."}, "notes": ["The remaining notes are on the crystal's structure and ground state.", "r²SCAN puts the magnetic metals Cr, Fe and Co too low in energy beside many of their compounds, so one that has been made can seem unstable, most of all where that element is among its competing phases.", "r²SCAN can give a metal moments that are too large, or that the real one lacks, and can choose the wrong order."], "caution": "The crystal's structure or ground state is in some doubt; see the notes after the results.", "structure": {"cell": {"a": 4.207, "b": 2.584, "c": 4.638}, "sites": [["Fe", "2e", 0.25, 0, 0.1457], ["Zn", "2f", 0.25, 0.5, 0.6595]], "relaxed_in": "r²SCAN", "starting_structure": "a calculated one from the Open Quantum Materials Database"}, "values": {"band_gap_eV": 0.0}, "ground_state": {"method": "r²SCAN", "program": "dft", "energy_above_hull_meV_per_atom": 18, "band_gap_eV": 0.0, "magnetic_order": "antiferromagnetic"}, "notes_on_the_results": {"notes": ["The remaining notes are on the crystal's structure and ground state.", "Another structure of this formula, one from the Materials Project in space group P4/mmm, lies 8 meV per atom below the crystal."]}, "run_times": {"this_property": ["HSE06 single point with band energies (8 atoms, 192 k-points, bands at 12 k-points, spin-polarised): 34 s on 16 vCPUs (AMD EPYC).", "HSE06 single point (8 atoms, 192 k-points, spin-polarised): 26 s on 16 vCPUs (AMD EPYC).", "Together these used 16 vCPU-minutes."]}}